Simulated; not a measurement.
{"formula": "Sr2Ag6GaAl", "space_group": "C2/m", "property": "electric field gradients and quadrupole couplings", "method": {"name": "r²SCAN", "program": "dft", "known_error": "In our tests on 74 crystals, 83 quadrupole couplings of various elements lay typically 10% from the measured ones, and within 25% four times in five, though small ones can be far off."}, "notes": ["The gradients are for atoms at rest. Vzz is the tensor's principal value of largest size. A coupling is the size of eQVzz/h, for the isotope's tabulated quadrupole moment Q (Stone, IAEA, INDC(NDS)-0833, 2021). A site's number counts its element's sites in the structure's order."], "caution": "Some of these results are doubtful; see the notes after them.", "values": {"sites": {"Sr": {"Vzz_1e21_V_per_m2": 2.58, "asymmetry": 0.27, "isotope": "87Sr", "quadrupole_coupling_size_MHz": 19.0, "highest_NQR_line_MHz": 3.15}, "Ag1": {"Vzz_1e21_V_per_m2": -9.83, "asymmetry": 0.17}, "Ag2": {"Vzz_1e21_V_per_m2": -8.85, "asymmetry": 0.03}, "Ga": {"Vzz_1e21_V_per_m2": 5.75, "asymmetry": 0.23, "isotope": "69Ga", "quadrupole_coupling_size_MHz": 23.8, "highest_NQR_line_MHz": 12.0}, "Al": {"Vzz_1e21_V_per_m2": 2.02, "asymmetry": 0.49, "Vzz_axis": "at 76° to its shortest bond (to Ag)", "isotope": "27Al", "quadrupole_coupling_size_MHz": 7.16, "highest_NQR_line_MHz": 2.06}}}, "structure": {"cell": {"a": 12.826, "b": 5.797, "c": 8.575, "beta": 131.77}, "sites": [["Sr", "4i", 0.2513, 0, 0.7002], ["Ag", "4i", 0.2503, 0, 0.1161], ["Ag", "8j", 0.0196, 0.2495, 0.7687], ["Ga", "2a", 0, 0, 0], ["Al", "2d", 0, 0.5, 0.5]], "relaxed_in": "r²SCAN", "starting_structure": "a calculated one from the Alexandria database"}, "ground_state": {"method": "r²SCAN", "program": "dft", "energy_above_hull_meV_per_atom": 103, "magnetic_order": "none"}, "notes_on_the_results": {"notes": ["By Löwdin's projections, Al's p orbital along the axis of Vzz holds 0.89 electrons, and the two across it 0.99 each on average. These counts move charge from anions to cations, so they compare only between sites with like neighbours, and to about 0.03 electron. In our tests an imbalance of under 0.2 electron followed the gradient poorly.", "At Sr, Ag1, Ag2 and Ga, a coarser mesh of k-points may change the gradient by up to a quarter, or by 0.04 × 10²¹ V/m² where it is small."]}, "run_times": {"this_property": ["r²SCAN single point with electric field gradients, 2 runs (10 atoms): 39 s (864 k-points) and 67 s (1,792 k-points) on 16 vCPUs (Intel Xeon).", "r²SCAN single point (10 atoms, 360 k-points): 10 s on 16 vCPUs (AMD EPYC).", "Together these used 31 vCPU-minutes."]}}